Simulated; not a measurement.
{"formula": "AlTi3N4", "space_group": "Pm-3m", "property": "surface energy and work function", "of": {"face": "(2 1 0)", "terminations": ["AlTiN2, with Ti2N2 at 0.94 Å beneath it as cut", "Ti2N2, with AlTiN2 at 0.94 Å beneath it as cut"]}, "method": {"name": "r²SCAN on a slab", "program": "dft", "known_error": "In our r²SCAN tests, work functions were 0.2 eV too low on average and up to 0.7 (37 faces of 16 crystals), and five elements' mean surface energies within 21% of measurement; compounds' are untested."}, "notes": ["The surface stress is rough: in our test on one face of a metal, it went from 0.8 to 1.9 N/m with the mesh and the thickness.", "The cut breaks 25.3 Al–Ti (2.97 Å), 25.3 Ti–Ti (2.97 Å), 22.8 Ti–N (2.10 Å) and 7.6 Al–N (2.10 Å) bonds per nm², for the two new faces together.", "The slab's two sides differ, so its energy and stress are their means, and any pair of numbers is in the order of the terminations.", "The slab is bare and stoichiometric. A learned potential (PET-OMat) chose its cut and starting positions, from which r²SCAN relaxed it, with its middle held. A reconstruction may have been missed, and no other thickness was tried."], "structure": {"cell": {"a": 4.201}, "sites": [["Al", "1a", 0, 0, 0], ["Ti", "3c", 0, 0.5, 0.5], ["N", "1b", 0.5, 0.5, 0.5], ["N", "3d", 0.5, 0, 0]], "relaxed_in": "r²SCAN", "starting_structure": "an ordered model of a disordered alloy, made by putting other elements into a structure from the Materials Project or the Crystallography Open Database and relaxing it with the learned potential PET-OMat", "slab": {"atoms": 48, "thickness_A": 11.3, "surface_cell": {"a": 4.2, "b": 9.39, "gamma": 90.0}}}, "values": {"mean_surface_energy_J_per_m2": 2.16, "work_function_eV": [3.37, 2.76], "mean_tensile_surface_stress_averaged_over_directions_N_per_m": 1.7, "outer_atoms_move_out_from_slab_middle_A": [{"Al": -0.12, "Ti": -0.15, "N": -0.06}, {"Ti": -0.17, "N": 0.02}]}, "ground_state": {"method": "r²SCAN", "program": "dft", "energy_above_hull_meV_per_atom": 169, "magnetic_order": "none"}, "notes_on_the_results": {"notes": ["Another cut of this face gives 2.14 J/m², as the mean of its two sides."]}, "run_times": {"this_property": ["The learned potential PET-OMat, first guess at the structure, which DFT may not use (8 atoms): 10 s on 4 vCPUs (AMD EPYC).", "The learned potential PET-OMat, screening and relaxations of candidate slabs, 3 runs (at most 112 atoms): from 30 s to 67 s (both of those: 1 face) on 16 vCPUs, summing to 2.5 min.", "r²SCAN relaxation in a fixed cell, 4 runs (cell with vacuum): from 15 s (24 atoms, 81 k-points, 5 steps) to 88 s (48 atoms, 36 k-points, 7 steps) on 16 vCPUs (AMD EPYC), summing to 3.5 min.", "r²SCAN single point, 4 runs (cell with vacuum): from 8 s (24 atoms, 169 k-points) to 63 s (48 atoms, 78 k-points) on 16 vCPUs (AMD EPYC), summing to 2.8 min.", "r²SCAN single point, 3 runs (8 atoms): from 15 s (2,704 k-points) to 36 s (2,860 k-points) on 4 vCPUs (AMD EPYC), summing to 83 s.", "Together these used 2.4 vCPU-hours.", "These runs were for 4 cuts of its faces together."]}}